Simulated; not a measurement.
{"formula": "NiMn0.75Rh0.25F6", "space_group": "R-3", "property": "random alloy", "of": {"alloy": "NiMn1-xRhxF6", "x": 0.25}, "method": {"name": "r²SCAN+U (U = 2.4 eV on Ni and 1.7 eV on Mn) on a special quasirandom cell of 128 atoms, at 0 K and without the entropy of mixing; the gap is HSE06's without spin–orbit coupling, from that cell's highest filled level to its lowest empty one", "program": "The DFT code, and icet 4.0 for the arrangement", "known_error": "In our tests on 44 magnetic insulators of 3d metals, HSE06 missed the measured gap, mostly an edge of absorption, by 0.7 eV on average, and was usually too wide."}, "notes": ["The gap is that of one small arrangement, whose outermost levels may lie on a few atoms, so it can differ in a larger cell.", "In our tests two codes' mixing energies differed by up to 1.3 meV per atom, which here would be 0.06 eV in the interaction parameter.", "HSE06 can hold up the moments of an open d shell, and open a false gap in a compound that is really a metal, or make a real gap far too wide.", "r²SCAN+U can choose the wrong magnetic order for an end member, or give one to a crystal that really has none.", "Spin–orbit coupling is left out, though it is strong on Rh, and can change or remove the moments, and with them the order and any gap.", "The cell holds only 4 Rh atoms, so it is a rough stand-in for a random alloy.", "The distances are means over each shared site's 6 nearest atoms.", "The formation energy is relative to Ni's fitted energy, Mn's fitted energy, fcc Rh and F₂'s fitted energy."], "caution": "Some of these results are doubtful; see the notes after them.", "values": {"band_gap_eV": 2.23, "mixing_energy_meV_per_atom": 0.6, "interaction_parameter_eV_per_shared_site": 0.028, "formation_energy_eV_per_atom": -2.334, "net_spin_moment_μB_per_atom": 0.56, "mean_sizes_of_spin_moments_in_atomic_spheres_μB": {"Ni": 1.74, "Mn": 2.56, "Rh": 0.59}, "density_g_per_cm3": 4.3, "volume_Å3_per_atom": 11.57, "volume_above_vegards_law_percent": 0.0, "mean_nearest_neighbour_distances_Å": {"Mn–F": 1.82, "Rh–F": 1.92}}, "structure": {"cell": {"a": 4.911, "c": 13.299}, "sites": [["Ni", "3a", 0, 0, 0], [{"Mn": 0.75, "Rh": 0.25}, "3b", 0, 0, 0.5], ["F", "18f", 0.0164, 0.3744, 0.247]], "relaxed_in": "r²SCAN+U", "starting_structure": "one between the relaxed NiMnF6 and NiRhF6, both begun in the structure of NiMnF6, which is a calculated one from the Materials Cloud three-dimensional crystals database, as copied in the data set Massive Atomic Diversity"}, "ground_state": {"method": "r²SCAN+U", "program": "dft", "energy_above_hull_meV_per_atom": 1}, "notes_on_the_results": {"notes": ["Those differ slightly, which adds to the error of any difference between the runs, and can by itself fail a check.", "The cell's spins were started in the ferromagnetic order that was found for NiMnF6, but any on Rh as they lie in NiRhF6, with its ions' orbitals filled as in the end members. No other start was tried, so a lower state may exist, and a real alloy's spins may be disordered. The mixing energy is taken from each end member's own lowest state, which for NiRhF6 is ferromagnetic.", "The structure is the supercell's average, in NiMnF6's symmetry, and the atoms lie up to 0.11 Å from its sites. A learned potential took the relaxation's first steps, and DFT finished it."]}, "run_times": {"this_property": ["r²SCAN+U single point, 8 runs: from 3 s (8 atoms, 100 k-points, light settings) to 14 s (8 atoms, 8×8×8 k-mesh, spin-polarised) on 4 vCPUs, summing to 54 s.", "r²SCAN+U single point, 9 runs (spin-polarised): from 7 s (16 atoms, 64 k-points, light settings) to 38 s (32 atoms, 128 k-points) on 16 vCPUs (AMD EPYC), summing to 2.6 min.", "r²SCAN+U relaxation (8 atoms, 98 k-points, spin-polarised, 7 steps): 12 s on 4 vCPUs (AMD EPYC).", "r²SCAN+U relaxation, 3 runs (spin-polarised): from 14 s (16 atoms, 60 k-points, 5 steps) to 17 s (16 atoms, 60 k-points, 6 steps) on 16 vCPUs (AMD EPYC), summing to 47 s.", "r²SCAN+U single point with band energies, 2 runs (8 atoms, 8×8×8 k-mesh, spin-polarised): 7 s (bands at 146 k-points) and 8 s (bands at 38 k-points) on 16 vCPUs (AMD EPYC).", "r²SCAN+U single point with band energies (8 atoms, 8×8×8 k-mesh, bands at 15 k-points, spin-polarised): 19 s on 4 vCPUs (AMD EPYC).", "The learned potential PET-OMat, first guess at the structure, which DFT may not use (8 atoms): 9 s on 4 vCPUs (Intel Xeon).", "r²SCAN+U single point, 11 runs: from 6 s (8 atoms, 6×6×6 k-mesh, light settings) to 17 s (8 atoms, 432 k-points, spin-polarised) on 4 vCPUs (AMD EPYC), summing to 1.9 min.", "r²SCAN+U single point, 7 runs (spin-polarised): from 10 s (16 atoms, 108 k-points, light settings) to 8.7 min (128 atoms, 3×3×3 k-mesh) on 16 vCPUs (AMD EPYC), summing to 11 min.", "r²SCAN+U search for the lowest filling of the orbitals, 2 runs (8 atoms, 3×3×3 k-mesh, spin-polarised, light settings): 6 to 15 s each on 4 vCPUs (AMD EPYC).", "r²SCAN+U relaxation, 4 runs (spin-polarised): from 11 s (8 atoms, 6×6×6 k-mesh, 7 steps) to 9.3 min (128 atoms, 18 k-points, 5 steps) on 16 vCPUs (AMD EPYC), summing to 10 min.", "r²SCAN+U single point (32 atoms, 64 k-points, spin-polarised, light settings): 39 s on 16 vCPUs (AMD EPYC).", "r²SCAN+U single point with band energies, 5 runs (spin-polarised): from 8 s (8 atoms, 8×8×8 k-mesh, bands at 38 k-points) to 22 min (128 atoms, 3×3×3 k-mesh, bands at 53 k-points) on 16 vCPUs (AMD EPYC), summing to 52 min.", "The learned potential PET-OMat, relaxations of the shaken end members, with the choice of their supercell (128 atoms): 57 s on 4 vCPUs (AMD EPYC).", "icet and the learned potential PET-OMat, search for a special quasirandom structure, and its relaxation to start DFT from (128 atoms): 44 s on 4 vCPUs (AMD EPYC).", "HSE06 single point with band energies (128 atoms, 8 k-points, bands at 1 k-point, spin-polarised): 13 min on 32 vCPUs (AMD EPYC).", "Together these used 28 vCPU-hours.", "Its runs, timed or not, include those on its pure end members."]}}